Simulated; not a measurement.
{"formula": "BaCuTaSe4", "space_group": "P2_1/m", "property": "band gap", "method": {"name": "HSE06, without phonons or spin–orbit coupling, but for the values that name the coupling", "program": "dft", "known_error": "In our tests on nine compounds of Cu with an early transition metal, HSE06 was usually too wide, by 0.3 eV on average, and in two such oxides of Ag it was within 0.25."}, "notes": ["The change that spin–orbit coupling makes to the gap is from HSE06 made self-consistent with it.", "Coordinates of k are in the reciprocal axes of the conventional cell."], "values": {"band_gap_eV": 1.74, "gap_type": "indirect", "valence_top_at": "zone-boundary point k = (0.5, 0, −0.5)", "conduction_bottom_at": "zone-boundary point k = (0, 0, 0.5)", "least_direct_gap_eV": 1.89, "least_direct_gap_at": "zone-boundary point k = (0.5, 0, −0.5)", "band_gap_with_spin_orbit_eV": 1.71, "least_direct_gap_with_spin_orbit_eV": 1.88}, "structure": {"cell": {"a": 5.617, "b": 7.402, "c": 9.653, "beta": 106.68}, "sites": [["Ba", "2e", 0.1692, 0.25, 0.3516], ["Cu", "2e", 0.1388, 0.25, 0.7855], ["Ta", "2e", 0.6388, 0.25, 0.7871], ["Se", "2e", 0.7805, 0.25, 0.5696], ["Se", "2e", 0.9886, 0.25, 0.9936], ["Se", "4f", 0.3945, 0.5147, 0.7861]], "relaxed_in": "r²SCAN+rVV10", "starting_structure": "a calculated one from the Alexandria database"}, "ground_state": {"method": "r²SCAN+rVV10", "program": "dft", "energy_above_hull_meV_per_atom": 77, "band_gap_eV": 1.25, "band_gap_with_spin_orbit_eV": 1.22, "magnetic_order": "none"}, "run_times": {"this_property": ["HSE06 single point with band energies (14 atoms, 40 k-points, bands at 5 k-points): 31 s on 32 vCPUs (AMD EPYC).", "HSE06 single point with band energies (14 atoms, 12 k-points, bands at 2 k-points): 21 s on 16 vCPUs (AMD EPYC).", "HSE06+SOC single point with band energies (14 atoms, 12 k-points, bands at 2 k-points): 77 s on 32 vCPUs (AMD EPYC).", "Together these used 63 vCPU-minutes."]}}